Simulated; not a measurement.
{"formula": "Ti3Pd4As4", "space_group": "I-42m", "property": "Bader charges", "method": {"name": "r²SCAN, with Bader's analysis of the density", "program": "our DFT code", "known_error": "In our tests on over 100 crystals, our DFT code's and VASP's mean charges of an element differed by 0.01 e in the median, and by about 0.3 e at most, in perchlorates, where our DFT code's match a calculation with all the electrons."}, "notes": ["Sites are numbered by element in the order of the structure's list, and are given only where an element's atoms differ by 0.05 e or more.", "A Bader charge is not an oxidation state: in a salt it's usually smaller, and in an alloy it also counts how the atoms share the space.", "Our own script averages the atoms' charges, and gives any maximum of the density on a bond between two like atoms of a non-metal or metalloid to those atoms."], "caution": "The crystal's structure or ground state is in some doubt; see the notes after the results.", "structure": {"cell": {"a": 5.939, "c": 11.548}, "sites": [["Ti", "2a", 0, 0, 0], ["Ti", "4d", 0, 0.5, 0.25], ["Pd", "8i", 0.2437, 0.2437, 0.1282], ["As", "4c", 0, 0.5, 0], ["As", "4e", 0, 0, 0.256]], "relaxed_in": "r²SCAN", "starting_structure": "a calculated one from the Open Quantum Materials Database"}, "values": {"mean_charges_e": {"Ti": 1.54, "Pd": -0.68, "As": -0.48}, "charges_of_unlike_sites_e": {"As1": -0.53, "As2": -0.43}, "mean_basin_volumes_Å3": {"Ti": 10.6, "Pd": 20.2, "As": 22.8}}, "ground_state": {"method": "r²SCAN", "program": "our DFT code", "energy_above_hull_meV_per_atom": 80, "magnetic_order": "none"}, "notes_on_the_results": {"notes": ["The remaining notes are on the crystal's structure and ground state.", "Another structure of this formula, one from OQMD in space group Pm, lies 78 meV per atom below the crystal.", "At its size, the gap in r²SCAN is typically 20 to 40% too narrow, by our tests, and can be under half the real one."]}, "run_times": {"this_property": ["Our DFT code, r²SCAN single point with Bader charges (11 atoms, 200 k-points): 60 s on 4 vCPUs (Intel Xeon)."]}}